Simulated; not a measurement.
{"film": "amorphous In–Ga–Zn oxide (In:Ga:Zn = 1:4:1)", "defect": "an oxygen vacancy", "method": "Plane-wave PAW DFT in VASP 6.6.1, with the potentials In_d, Ga_d_GW, Zn, O and H, at 450 eV, in a periodic amorphous cell of about 72 metal atoms, made self-consistent at the one k-point (¼, ¼, ¼). Each run begins with a rough one in PBEsol, which in a charged cell gives a BRMIX warning, as it starts from neutral atoms. Every run is a single point at a structure that r²SCAN relaxed in our DFT code, in a cell that a learned potential had quenched. A defect's structure is a minimum from a search about one site. It needn't be the lowest there, nor its charge the stable one. The cell has one defect for about 100 O, and a uniform background cancels any charge. Its O are matched to the perfect film's by the least movement, which also names any vacant site, and a distance from the defect is from the nearest of that site and its H. r²SCAN and LAK are meta-GGAs, and HSE06 is a screened hybrid. A quadrupole coupling, as NMR sees it, is C_Q = eQV_zz/h, where V_zz is the largest principal value in size of the electric field gradient at the nucleus, with the atoms at rest and no spin. η is that tensor's asymmetry, from 0 to 1, and near 1 the sign of C_Q means little. Q is 2.85783 for ²H, −25.58 for ¹⁷O, 772 for ¹¹⁵In, 107 for ⁷¹Ga and 122 for ⁶⁷Zn, in mb (Pyykkö, Mol. Phys. 116, 1328, 2018), the last good to 8%. The cores are frozen, so their polarisation is left out. The atoms described are any H, any hydroxyl's O, the nearest metal to any H on metal and, where electrons are trapped, the nearby metal or pair of metals whose spheres gain most s electrons in r²SCAN. Beside an H, those must also match the metals that hold the electrons in our DFT code. If that leaves no O or no metal, the most changed one is added, which is that within 4 Å whose 1s level the defect moves most, up or down. In, Ga and Zn count as bonded to O within 2.65, 2.35 and 2.5 Å, and to H within 2.45, 2.2 and 2.25, and H to O within 1.3.", "film's_making": "The film is modelled by 8 cubic, periodic and stoichiometric cells of 174 atoms, with no surface and no hydrogen of their own. A learned potential cooled each from a melt, at 10 K/ps from 1,900 to 700 K, at no pressure. r²SCAN relaxed the cells to zero pressure, though a cube keeps a shear stress of about 1 GPa, and aged them: it put a vacancy (neutral, and +2) or a proton at each O, or a hydride beside each metal atom, relaxed, undid that and relaxed again, and kept any form that was over 0.04 eV lower with no O–O or metal–metal bond. A wider search can still find lower ones. A sputtered or ALD film isn't made so, and its structure may differ.", "known_errors": "Against PySCF's r²SCAN with all electrons in 11 small molecules, the gradients at In, Ga and Zn were on average 10 to 12% too small with the usual potentials, and 2 to 4% with semicore ones, which free the next s and p shells. With either they were about 4% too small at O, and 3% too large at H. In four cells of amorphous InGaZnO₄, semicore potentials raised In's by 10%, Ga's by 9% and Zn's by 4%. No value here is corrected for that. In five defects' cells with the usual potentials, a cutoff of 600 eV or four k-points moved an element's in r²SCAN by under 1% on average. No larger cell was tried, and no second code has repeated a film.", "lab_check": "Against seven measured couplings of Zn, Ga and O in crystalline oxides and hydroxides, r²SCAN's median miss was 20%, which misses our bar of 15%, LAK's 20% and HSE06's 18%. r²SCAN's were 20 to 26% too small at three Ga, 43% at the one Zn, and up to 17% too large at three O. With semicore potentials, which we tried afterwards, its median miss was 18%. We found none at In or H, or in a film.", "series": "Quadrupole couplings: oxygen vacancies in amorphous In–Ga–Zn oxide (In:Ga:Zn = 1:4:1)", "cell": {"name": "cell 5, site 85", "atoms_with_no_defect": "In12 Ga48 Zn12 O102", "side_Å": 12.86, "film's_density_g/cm³": 5.53}, "charge": "0", "metals_about_the_vacant_site_in_the_perfect_film": "InGa2", "atoms_within_4_Å_of_the_defect_or_described_below,_by_their_numbers_in_this_cell,_xyz_in_Å": "the vacant site: 0.00 0.00 0.00; Ga 18: 1.63 -0.65 -0.28; In 2: -1.26 -1.32 -0.15; Ga 16: -0.33 2.22 1.26; O 113: 1.23 2.36 0.34; O 133: -0.27 0.99 2.61; O 156: -2.27 -0.56 1.60; O 148: -2.37 0.04 -1.66; O 78: 2.54 -0.13 1.48; O 93: -2.01 2.22 0.40; O 99: 1.91 -2.44 0.45; Ga 39: -2.35 1.85 -1.35; O 88: -0.77 -3.04 1.06; O 83: 2.03 -1.64 -2.03; Ga 25: 1.47 0.41 2.98; O 82: 3.12 0.80 -0.91; O 118: 0.53 -1.39 3.05; Ga 49: -1.23 -0.73 3.10; Ga 45: 0.81 -2.80 1.91; O 117: 1.43 1.04 -3.28; Zn 64: -3.18 1.09 1.69; O 87: -1.26 2.53 -2.64; O 166: -2.37 -2.85 -1.33; In 4: 0.94 -1.03 -3.71; Ga 34: 2.64 1.93 -2.27; Ga 56: 1.78 -3.40 -1.13", "nuclei": [{"nucleus": "¹⁷O of atom 133", "is": "the most changed O within 4 Å", "neighbours_(and_how_many_O_each_metal_has)": "Ga at 1.82 Å (4 O), Ga at 1.87 Å (5 O), Ga at 2.03 Å (5 O)", "from_the_defect_Å": 2.81, "in_the_perfect_film": "Ga at 1.85 Å (5 O), Ga at 1.87 Å (5 O), Ga at 1.99 Å (5 O)", "moved_from_there_Å": 0.12, "in_the_perfect_film_in_r²SCAN": {"C_Q_MHz": 4.79, "η": 0.26}, "C_Q_MHz": {"r²SCAN": 4.99, "LAK": 4.67, "HSE06": 5.16}, "η": {"r²SCAN": 0.53, "LAK": 0.54, "HSE06": 0.53}}, {"nucleus": "¹¹⁵In of atom 2", "is": "a metal with a share of the trapped electrons", "neighbours": "O at 2.15, 2.16, 2.23 and 2.32 Å; nearest metal Ga at 2.97 Å", "from_the_defect_Å": 1.83, "in_the_perfect_film": "O at 2.11, 2.12, 2.17, 2.18, 2.27 and 2.55 Å; nearest metal Ga at 3.30 Å", "moved_from_there_Å": 0.46, "s_electrons_gained_in_r²SCAN": 0.12, "in_the_perfect_film_in_r²SCAN": {"C_Q_MHz": 162, "η": 0.47}, "C_Q_MHz": {"r²SCAN": -93, "LAK": -102, "HSE06": -103}, "η": {"r²SCAN": 0.44, "LAK": 0.47, "HSE06": 0.45}}, {"nucleus": "⁷¹Ga of atom 18", "is": "a metal with a share of the trapped electrons", "neighbours": "O at 1.96, 2.05, 2.05 and 2.16 Å; nearest metal Ga at 2.88 Å", "from_the_defect_Å": 1.78, "in_the_perfect_film": "O at 1.87, 1.94, 1.98, 2.00 and 2.05 Å; nearest metal Ga at 2.92 Å", "moved_from_there_Å": 0.18, "s_electrons_gained_in_r²SCAN": 0.11, "in_the_perfect_film_in_r²SCAN": {"C_Q_MHz": -5.2, "η": 0.92}, "C_Q_MHz": {"r²SCAN": -6.1, "LAK": -6.9, "HSE06": -6.3}, "η": {"r²SCAN": 0.86, "LAK": 0.7, "HSE06": 0.83}}], "other_atoms_within_4_Å": {"columns": "the atom (and its neighbours), its distance from the defect in Å, C_Q in MHz in the perfect film in r²SCAN, the same here in r²SCAN, LAK and HSE06, and η here in r²SCAN", "rows": ["Ga 16 (4 O, was 5 O) 2.57 20.0 13.7 13.8 14.3 0.93", "O 113 (InGa2) 2.68 -4.48 -4.47 -4.26 -4.60 0.70", "O 156 (InGaZn) 2.83 5.32 5.52 5.30 5.65 0.51", "O 148 (InGa2) 2.90 5.43 5.23 4.81 5.47 0.52", "O 78 (InGa3) 2.94 3.47 3.51 3.43 3.46 0.39", "O 93 (Ga2Zn) 3.02 4.43 4.43 4.23 4.55 0.64", "O 99 (Ga3) 3.13 4.06 3.69 3.47 3.88 0.66", "Ga 39 (4 O) 3.28 11.3 9.7 9.7 10.1 0.75", "O 88 (InGaZn) 3.30 5.32 5.18 4.83 5.34 0.16", "O 83 (In2Ga2, was InGa2) 3.30 3.23 2.95 2.77 3.06 0.39", "Ga 25 (5 O) 3.34 4.6 4.0 3.9 4.3 0.70", "O 82 (InGa3) 3.35 2.86 2.56 2.45 2.65 0.46", "O 118 (Ga3) 3.40 4.25 4.11 3.86 4.24 0.86", "Ga 49 (5 O) 3.41 16.5 18.0 18.0 18.6 0.91", "Ga 45 (4 O) 3.48 13.1 14.0 13.9 14.4 0.57", "O 117 (InGaZn) 3.73 -3.72 -3.87 -3.64 -4.06 0.83", "Zn 64 (4 O) 3.77 25.9 26.1 26.6 26.7 0.50", "O 87 (InGa2) 3.87 5.72 5.79 5.37 6.03 0.14", "O 166 (InGa2) 3.93 6.22 6.15 5.86 6.32 0.30", "In 4 (5 O) 3.96 -201 -155 -155 -164 0.73", "Ga 34 (4 O) 3.98 19.0 18.9 19.0 19.7 0.65", "Ga 56 (5 O) 4.00 13.7 12.4 12.6 12.9 0.77"]}, "run_times": ["r²SCAN ground state, with core levels and field gradients, in VASP, 2 runs (173 to 174 atoms): 490 to 896 s each on 16 vCPUs (AMD EPYC, Intel Xeon).", "LAK ground state, with core levels and field gradients, in VASP (173 atoms): 847 s on 16 vCPUs (Intel Xeon).", "HSE06 ground state, with core levels and field gradients, in VASP (173 atoms): 3,605 s on 16 vCPUs (Intel Xeon)."]}